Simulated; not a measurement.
{"formula": "Na3Sr2YbBi3", "space_group": "Amm2", "property": "band gap", "method": {"name": "HSE06, without phonons or spin–orbit coupling, but for the values that name the coupling", "program": "dft", "known_error": "In our tests on two compounds of divalent ytterbium, HSE06's gap without spin–orbit coupling was 0.3 and 0.85 eV narrower than the measured one."}, "notes": ["The change that spin–orbit coupling makes to the gap is from HSE06 made self-consistent with it.", "HSE06 puts ytterbium's filled 4f levels too high, so a gap that starts from them is too narrow, and far too narrow with the coupling.", "The remaining notes are on the crystal's structure and ground state.", "r²SCAN binds trivalent Yb too weakly, by about 0.6 eV for each Yb atom beyond its usual error, and divalent YbCl₂ by 0.4, in our tests against measurement."], "caution": "Some of these results are doubtful; see the notes after them.", "values": {"band_gap_eV": 0.7, "gap_type": "direct", "valence_top_at": "Γ", "conduction_bottom_at": "Γ", "least_direct_gap_eV": 0.7, "band_gap_with_spin_orbit_eV": 0.17, "least_direct_gap_with_spin_orbit_eV": 0.17}, "structure": {"cell": {"a": 4.866, "b": 14.086, "c": 8.323}, "sites": [["Na", "2a", 0, 0, 0], ["Na", "4d", 0, 0.1212, 0.3603], ["Sr", "4e", 0.5, 0.21, 0.0256], ["Yb", "2b", 0.5, 0, 0.6486], ["Bi", "2b", 0.5, 0, 0.2501], ["Bi", "4d", 0, 0.1604, 0.7351]], "relaxed_in": "r²SCAN+rVV10", "starting_structure": "a calculated one from the Open Quantum Materials Database"}, "ground_state": {"method": "r²SCAN+rVV10", "program": "dft", "energy_above_hull_meV_per_atom": 17, "band_gap_eV": 0.0, "band_gap_with_spin_orbit_eV": 0.0, "magnetic_order": "none"}, "notes_on_the_results": {"notes": ["The structure was relaxed as a metal's, since r²SCAN+rVV10 leaves it no gap.", "In so narrow a gap the coupling may have inverted the bands, which this calculation doesn't check.", "The remaining notes are on the crystal's structure and ground state.", "r²SCAN puts ytterbium's filled 4f states too high, which often closes a gap. In that functional the crystal's electrons nearly fill whole bands, so the real one may well be a semiconductor.", "Spin–orbit coupling takes the ground state's density of states at the Fermi level from 0.09 to 4.47 per eV per atom. So large a change may come from a sharp peak, and is then unreliable."]}, "run_times": {"this_property": ["HSE06 single point with band energies, 6 runs (9 atoms): from 53 s (12 k-points, bands at 4 k-points) to 3.4 min (60 k-points, bands at 8 k-points) on 16 vCPUs, summing to 11 min.", "HSE06+SOC single point with band energies, 4 runs (9 atoms, 36 k-points): from 4.5 min to 6.6 min (both of those: bands at 5 k-points) on 32 vCPUs, summing to 21 min.", "Together these used 14 vCPU-hours."]}}